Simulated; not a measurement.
{"property": "binding of a point defect to a dislocation", "host": "BN", "host_structure": "zinc-blende", "dislocation": "perfect screw dislocation", "burgers_vector": "1/2⟨110⟩, 2.55 Å long", "line": "⟨110⟩", "form": "another bonding, which relaxed from the start 'shuffle set, in the middle of a six-membered ring' (rings as seen along the line)", "defect": "Y in place of B", "series": ["Substitutes for B, and its vacancy, at the perfect screw dislocation (glide set) in c-BN, by defect", "Y in place of B at the dislocations of c-BN, by dislocation"], "definition": "The defect's energy in the perfect crystal less that at its best place found at the core, each over the same cell without it, so that a positive value means attraction. The defect is defined by the atoms added and removed, and may take any shape. The main value has the Fermi level at the middle of each method's own gap, and on each side the charge that HSE06 makes stable there, among those found. The cores' own bands keep their filling.", "cell": "A periodic cell of 576 atoms, 10.2 Å long along the line, has two straight dislocations of opposite sign. Each lies 13 Å from the nearest other, and the cell was strained to cancel its mean stress, except along the line. They were begun undissociated, and the cell is too small for widely split partials. One dislocation takes the defect.", "method": "Plane-wave PAW DFT in our DFT code, at 0 K, with no vibrations or spin–orbit coupling. Every run has a cutoff of 330 eV (the middle of its fade, and below the program's default for many elements) and Gaussian smearing of 0.01 eV. r²SCAN relaxed the structures, at its own lattice. The values in HSE06 and a dielectric-dependent r²SCAN hybrid (22.4% exact exchange, which is 1/ε∞ in r²SCAN) are single points on those. Each supercell's energy follows our DFT code's search for lower electronic states, magnetic ones included. The reference is a perfect supercell of 576 atoms with the same length along the line. Forces are under 0.02 eV/Å, at the k-point (¼, ¼, ¼). Charged cells have Kumagai and Oba's correction, with r²SCAN's static permittivity (a mean of 6.9), and the two cells are aligned by the potential at the atoms farthest from the cores. A charge counts only where our own test finds its carriers bound to the defect, and not spread through the cell or along a core. A carrier that only a hybrid's own relaxation would trap is missed.", "search": "At the core the learned potential PET-MAD made 53 relaxations, from unlike sites and from random leaps. At each charge of the main search another learned potential relaxed 30 starts. DFT relaxed 6 structures: the lowest of those and some sites picked for their strain or bonding. The perfect crystal was searched likewise, with 3 in DFT.", "known_errors": "This kind of calculation missed its small check against measurements. In Si, r²SCAN binds neutral O 44% and neutral B 90% more strongly than measured, and neutral Au 53% more weakly, though measurements average over sites. A weaker check of sites, mostly against images of nitride alloys, passed with 9 of 10: in eight cases in GaN, AlN and diamond (four from one experiment) r²SCAN puts the solute on the observed side of the core, as its size alone would, and in GaN it picks the dislocation that gathers more Al, but not the one that gathers more Mg. Binding energies in other hosts, and the charge levels, are unchecked. In 15 repeats, a cell with 1.8 times the atoms changed r²SCAN's binding by 0.025 eV (3%) on average, and by up to 0.08 eV (20%) for a charged dopant in GaAs. In 5, a longer line changed it by 0.016 eV (1%) on average. In 29 random cases, two searches from different seeds, one twice as wide and neither with exchanges of atoms, gave main values within 0.05 eV in 25. For a vacancy and an interstitial in SiC they differed by 0.6 and 0.7 eV (19 and 66%). In 6 cases the energy at some charge differed by over 0.1 eV, so the other charges and the levels are less sure. On 67 bindings in 14 semiconductors, r²SCAN in VASP differed by 0.024 eV (2%) on average, and at most by 0.18 eV (43%), for Cu in InP. That leaves out five in which VASP ended in another spin state, and those in which it gave no value. In 58 tests of r²SCAN, PBEsol and RPBE on small cells, these settings gave forces within 0.5% of those at 600 eV with the default cores.", "charge": {"at_the_core": 0, "in_the_perfect_crystal": 0}, "binding_energy_eV": {"r²SCAN": 3.51, "HSE06": 3.5, "dielectric-dependent r²SCAN hybrid": 3.66}, "agreement": "All find attraction. They span 0.16 eV, or 4% of their mean size.", "by_charge": {"+1": {"r²SCAN at the core": "not calculated", "r²SCAN in the perfect crystal": "4 N at 1.96–1.99 Å, 1.0 μB, and metastable, as freeing carriers to a band gains 0.06 eV"}, "0": {"r²SCAN at the core": "5 N + 3 B at 2.02–2.46 Å, 0.0 μB", "r²SCAN in the perfect crystal": "4 N at 1.98 Å, 0.0 μB", "binding_eV": {"r²SCAN": 3.51, "HSE06": 3.5}}}, "charge_levels": {"about": "Transitions between the charges that count, in eV above the perfect crystal's valence edge, so with no shallow, hydrogen-like ones. HSE06 has only the charges that r²SCAN makes stable, or nearly so, in or near its gap, at the core or in the crystal. The core's are given only within the window in which the clean core stays neutral, as judged by the clean array's bands and by opening or forming a bond to trap two carriers, with like trials of one.", "r²SCAN": {"crystal's_gap": 5.0, "in_the_perfect_crystal": "none found", "window": [1.66, 3.68], "at_the_core": "none found", "binding_eV_with_the_Fermi_level_at_the_window's_ends": [3.51, 3.51]}, "HSE06": {"crystal's_gap": 5.79, "in_the_perfect_crystal": {"+1/0": 0.19}, "window": [1.71, 4.51], "at_the_core": "none found", "binding_eV_with_the_Fermi_level_at_the_window's_ends": [3.5, 3.5]}}, "by_place": {"about": "r²SCAN's binding at each unlike place that it relaxed, with the charge 0 there and in the perfect crystal.", "columns": ["x from the core's middle (Å)", "y", "the clean site's volume (% over the crystal's)", "nearest atoms", "binding (eV)"], "rows": [[0.9, 2.3, 4.6, "5 N + 3 B at 2.02–2.46 Å", 3.51], [1.7, 0.3, 1.1, "4 N + 1 B at 1.96–2.42 Å", 2.67], [-2.6, 0.2, -1.1, "4 N + 2 B at 1.99–2.42 Å", 2.08], [-0.4, 0.3, 11.2, "4 N + 1 B at 1.85–2.26 Å", 1.45], [6.4, -6.0, 0.3, "4 N at 1.97–1.99 Å", 0.22, "between the dislocations"]]}, "structures_in_r²SCAN": {"about": "Of the main states. Atoms are given in Å from the guest, with z along the line, and at the core y normal to {111}. The crystal's nearest neighbours are 1.56 Å apart. A Löwdin charge depends on its basis, and suits only a comparison of the two places.", "clean_core": {"period_ang": 2.55, "in_5.11_ang_of_line": {"rings_of_3_4_5_or_7_atoms": {}, "atoms_without_their_four_usual_neighbours": {"B bonded to 3 N": 2, "N bonded to 3 B": 2}}, "shortest_and_longest_bonds_ang": {"B–N": [1.35, 1.72]}, "least_and_greatest_bond_angle_deg": [99, 122]}, "at_the_core": {"ang_from_the_core's_middle": 2.5, "clean_site's_Voronoi_volume_percent_over_the_crystal's": 4.6, "clean_site's_neighbours": {"N": 4}, "electron's_potential_energy_at_the_clean_site_over_the_far_atoms'_eV": -0.28, "nearest_atoms": "5 N + 3 B at 2.02–2.46 Å", "ang_off_its_site": 0.54, "host_atoms_that_moved_over_0.3_bonds": 2, "Lowdin_charge_e": 0.94, "moment_added_to_the_cell_muB": 0.0, "atoms": ["Y 0.00 0.00 0.00", "N 1.24 -0.76 -1.40", "N 0.08 1.92 0.69", "N 0.95 -0.59 1.75", "N -1.74 -0.53 1.02", "N -1.56 -0.52 -1.56", "B -2.35 0.02 -0.27", "B 0.57 -0.03 -2.39", "B -0.77 2.30 -0.39", "N 0.24 1.44 -2.10", "B 0.96 -2.12 1.31", "B 1.58 2.17 0.51", "N -2.18 1.62 -0.37", "B 2.52 -0.07 -1.10", "B -1.59 -1.97 1.18"]}, "in_the_perfect_crystal": {"nearest_atoms": "4 N at 1.98 Å", "ang_off_its_site": 0.03, "host_atoms_that_moved_over_0.3_bonds": 0, "Lowdin_charge_e": 0.91, "moment_added_to_the_cell_muB": 0.0, "relaxation_volume_from_the_cell's_pressure_ang3": 18.2, "atoms": ["Y 0.00 0.00 0.00", "N -1.85 -0.68 0.00", "N 0.03 1.98 0.00", "N 0.96 -0.68 1.59", "N 0.96 -0.68 -1.59", "B 0.07 -0.05 2.63", "B 0.07 -0.05 -2.63", "B -2.30 -0.05 1.29", "B -2.30 -0.05 -1.29", "B -0.72 2.18 1.29", "B -0.72 2.18 -1.29", "B 1.51 2.18 0.00", "B -1.55 -2.16 0.00", "B 2.30 -0.05 1.35", "B 2.30 -0.05 -1.35", "B 0.81 -2.15 1.35", "B 0.81 -2.15 -1.35"]}}, "run_times": ["r²SCAN relaxation of the host alone in the dipole's cell, with a search for lower electronic states, in our DFT code (576 atoms): 15 s on one H100.", "a search of a defect's sites and shapes, with the learned potential PET-MAD, 2 runs (576 atoms): 664 to 679 s each on 16 vCPUs (AMD EPYC 9755).", "r²SCAN relaxation of the defect in the dipole's cell, with a search for lower electronic states, in our DFT code, 6 runs (576 atoms): 18 to 43 s each on one H100.", "relaxations with a learned potential, and not DFT, 7 runs (576 atoms): 5 to 14 s each on one shared H100.", "r²SCAN relaxation of the host after the guest has left, in the dipole's cell, with a search for lower electronic states, in our DFT code, 2 runs (576 atoms): 15 to 23 s each on one H100.", "HSE06 single point of the defect in the dipole's cell, with a search for lower electronic states, in our DFT code (576 atoms): 24 s on one H100.", "HSE06 single point of the host alone in the dipole's cell, with a search for lower electronic states, in our DFT code (576 atoms): 22 s on one H100.", "r²SCAN relaxation of carriers that the clean core traps, in the dipole's cell, with a search for lower electronic states, in our DFT code, 8 runs (576 atoms): 23 to 86 s each on one H100.", "HSE06 single point of carriers that the clean core traps, in the dipole's cell, with a search for lower electronic states, in our DFT code (576 atoms): 24 s on one H100.", "dielectric-dependent r²SCAN hybrid single point of the defect in the dipole's cell, with a search for lower electronic states, in our DFT code (576 atoms): 31 s on one H100.", "dielectric-dependent r²SCAN hybrid single point of the host alone in the dipole's cell, with a search for lower electronic states, in our DFT code (576 atoms): 36 s on one H100.", "r²SCAN relaxation of the host alone in the perfect supercell, with a search for lower electronic states, in our DFT code (576 atoms): 13 s on one H100.", "r²SCAN relaxation of the defect in the perfect supercell, with a search for lower electronic states, in our DFT code, 3 runs (576 atoms): 17 to 37 s each on one H100.", "HSE06 single point of the defect in the perfect supercell, with a search for lower electronic states, in our DFT code, 2 runs (576 atoms): 24 to 41 s each on one H100.", "HSE06 single point of the host alone in the perfect supercell, with a search for lower electronic states, in our DFT code (576 atoms): 31 s on one H100.", "dielectric-dependent r²SCAN hybrid single point of the defect in the perfect supercell, with a search for lower electronic states, in our DFT code (576 atoms): 31 s on one H100.", "dielectric-dependent r²SCAN hybrid single point of the host alone in the perfect supercell, with a search for lower electronic states, in our DFT code (576 atoms): 41 s on one H100."]}